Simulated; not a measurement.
{"formula": "BaZrO3", "space_group": "R-3c", "property": "point defect", "of": {"defect": "interstitial Zr"}, "method": {"name": "HSE06 supercell at one k-point, with the atoms held where r²SCAN left them after a search in PBEsol, and corrected for its size", "program": "VASP 6.6.1, with our DFT code for the band gap and the permittivities, and pydefect 0.10.1 for the correction"}, "notes": ["Charges from +4 to −2 were calculated, in a supercell of 60 atoms whose images lie 10.3 Å apart. There, at one mean-value k-point, away from Γ, VASP relaxed 22 defect structures with PBEsol, and then, with r²SCAN, the best at each charge that the defect held. A relaxation stops, often at its first step in the second functional, once it is predicted to gain under 4 meV more in the first or 8 meV in the second, and that gain is counted. One that runs out of steps may have up to 50 meV left. The size correction (after Kumagai and Oba) uses a static permittivity of 53 to 54 by axis.", "Where Zr has a partly filled d or f shell, its levels are less sure, since its structures and spins come from semilocal functionals, and a hybrid too can misplace such a shell.", "Each charge's spin was chosen at a k-point that splits degenerate levels, and in PBEsol unless another came close there, so a higher one may be the true one. Only its likeliest places were calculated, so a lower one may have been missed. Only the nearest neighbours are listed, so longer bonds may be left out.", "The remaining notes are on the crystal's structure and ground state.", "The gap in r²SCAN is typically 20 to 30% too narrow, by our tests."], "caution": "Some of these results are doubtful; see the notes after them.", "structure": {"cell": {"a": 5.947, "c": 14.564}, "sites": [["Ba", "6a", 0, 0, 0.25], ["Zr", "6b", 0, 0, 0], ["O", "18e", 0.4921, 0, 0.25]], "relaxed_in": "r²SCAN", "starting_structure": "a calculated one from the Open Quantum Materials Database"}, "values": {"host_band_gap_eV": 4.7, "stable_charges": [4, 3, 1, 0, -1], "transition_levels": [{"charges": "+4/+3", "above_valence_band_eV": 3.56, "below_conduction_band_eV": 1.15}, {"charges": "+3/+1", "above_valence_band_eV": 3.98, "below_conduction_band_eV": 0.72}, {"charges": "+1/0", "above_valence_band_eV": 4.14, "below_conduction_band_eV": 0.56}, {"charges": "0/-1", "above_valence_band_eV": 4.36, "below_conduction_band_eV": 0.34}]}, "ground_state": {"method": "r²SCAN", "program": "our DFT code", "energy_above_hull_meV_per_atom": 0, "magnetic_order": "none"}, "notes_on_the_results": {"notes": ["VASP then ran HSE06 on seven of the defect's structures and on the perfect cell, with the atoms held. Those are the states that were stable in r²SCAN or might become so, with any other spin that lay lowest in PBEsol but that neither of the two could hold, and the hybrid hasn't tested any other charge. The valence-band top is the perfect cell's highest level, moved by r²SCAN's step from its k-point to the true top, and the gap of 4.7 eV is HSE06's by our DFT code.", "As the Fermi level rises through the gap, the defect's charge goes from +4 to +3, then +1, then 0, then −1. (+4/+3) lies 3.56 eV above the valence-band top and 1.15 eV below the conduction-band bottom. (+3/+1) lies 3.98 eV above the valence-band top and 0.72 eV below the conduction-band bottom. It takes more than one electron at once (negative U), and there the charge +2 lies 0.14 eV higher. (+1/0) lies 4.14 eV above the valence-band top and 0.56 eV below the conduction-band bottom. (0/−1) lies 4.36 eV above the valence-band top and 0.34 eV below the conduction-band bottom.", "Counting from the valence-band top, the study from r²SCAN's energies, in the same gap, has (+4/+3) at 3.57 eV; (+3/+1) at 3.98 eV; (+1/0) at 4.12 eV; (0/−1) at 4.24 eV; (−1/−2) at 4.61 eV.", "At a charge of +4, it has 5 O at 1.95 to 2.15 Å, and one Ba atom has moved 1.0 Å away from it. At a charge of +3, with one unpaired electron and 64% of the atoms' spin on one Zr, it has 4 O at 2.03 to 2.11 Å, and one Ba atom has moved 1.0 Å away from it. At a charge of +1, with three unpaired electrons and 60% of the atoms' spin on one Zr, it has 4 O at 2.14 to 2.25 Å, and 2 Ba atoms have moved 0.7 Å away from it. At a charge of 0, with two unpaired electrons and 72% of the atoms' spin on one Zr, it has 4 O at 2.28 Å and 2 Ba at 2.69 Å. At a charge of −1, with three unpaired electrons and 60% of the atoms' spin on one Zr, it has 4 O at 2.28 Å and 1 Ba at 2.78 Å.", "In r²SCAN another spin lay about as low at a charge of +1 and 0. The hybrid may not have been run with that spin, so such a charge may be more stable than it seems here.", "The charge 0 is stable by only 0.11 eV, which is within this method's error, so it may not be stable at all. HSE06 often makes so wide a gap too narrow, by a few tenths of an eV or, in the widest, by over 2 eV, so levels may lie further from one edge or both than is given, and one just inside the true gap may be missed.", "The remaining notes are on the crystal's structure and ground state.", "The crystal's structure is within 0.1 Å of space group Pm-3m."], "on_the_method": {"known_error": "This sort of defect wasn't checked systematically, but donors' levels deeper than 0.1 eV were 0.3 eV from measured ones on average, and anion vacancies' 0.5 eV."}}, "run_times": {"this_property": ["Our DFT code, r²SCAN single point, 2 runs (10 atoms): 6 s (4×4×4 k-mesh) and 10 s (7×7×7 k-mesh) on 4 vCPUs (AMD EPYC).", "Our DFT code, HSE06 single point (10 atoms, 50 k-points): 11 s on 16 vCPUs (AMD EPYC).", "Our DFT code, r²SCAN single point with band energies (10 atoms, 5×5×5 k-mesh, bands at 4 k-points): 7 s on 4 vCPUs (AMD EPYC).", "Our DFT code, r²SCAN DFPT Γ-point phonons, permittivity and Born charges with their ground state (10 atoms, 4×4×4 k-mesh, further k-points of its own for the field's response): 14 s on 16 vCPUs (AMD EPYC).", "pydefect, finite-size charge corrections, 32 runs: 1 to 3 s each on 4 vCPUs (AMD EPYC), summing to 71 s.", "Its runs, timed or not, include those on the perfect crystal, and the semilocal search for the defect's structures."]}}